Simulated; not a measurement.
{"formula": "CaLaAuGa", "space_group": "F-43m", "property": "optical response and colour of a metal", "method": {"name": "r²SCAN", "program": "dft", "known_error": "In our tests on 21 metals, its reflectance near 633 nm missed the measured one by 4 percentage points in the median, but by 19 to 28 in copper, TiN and AuAl₂, and in an earlier test by 38 in VN."}, "notes": ["The spectrum is that of independent particles, without local fields or spin–orbit coupling. The free electrons' damping isn't calculated, but taken as 0.1 eV. The transitions between bands are smeared by 0.1 eV, and their lifetimes, which would smooth peaks and dips, are left out.", "A reflectance is a flat surface's at normal incidence, and the colour is that of its mirror reflection in daylight. They and ε are means over polarisations. The film is free-standing and has that mean ε, and the sunlight is AM1.5G. The sphere is far smaller than the wavelength, and a value for a range is a mean over photon energy.", "r²SCAN puts the filled d bands of Au too high, so any transitions from them begin too low, in a true metal by some tenths of an eV. r²SCAN misplaces the f levels of La, so the transitions from or to them are unreliable.", "The lowest plasmon is taken as the first energy at which ε₁ rises through zero with an ε₂ under 2, or under 5 if that zero is sharp. The strongest peak of energy loss can lie far higher. Over 8 eV ε₁ often grazes zero, so the plasmon can be many eV wide, and another zero could have counted. Its energy hasn't been tested against measurement."], "structure": {"cell": {"a": 7.422}, "sites": [["Ca", "4a", 0, 0, 0], ["La", "4b", 0.5, 0.5, 0.5], ["Au", "4c", 0.25, 0.25, 0.25], ["Ga", "4d", 0.75, 0.75, 0.75]], "relaxed_in": "r²SCAN", "starting_structure": "a calculated one from the Alexandria database"}, "values": {"unscreened_plasma_energy_of_free_electrons_eV": 4.76, "lowest_plasmon_eV": 11.37, "interband_onset_eV": null, "reflectance_percent": {"450 nm": 62, "550 nm": 63, "633 nm": 61, "650 nm": 60}, "permittivity_at_633_nm": {"ε1": -5.9, "ε2": 22}, "interband_ε2": {"0.5 eV": 40, "0.75 eV": 29, "1 eV": 24, "1.25 eV": 18, "1.5 eV": 18, "2 eV": 21, "3 eV": 4.7, "5 eV": 5.0}, "plasmonic_quality_−ε1/ε2_at_633_nm": 0.27, "colour_CIELAB": {"L*": 83, "a*": -2, "b*": 1, "C*": 3}, "sunlight_absorbed_by_an_opaque_piece_percent": 39, "daylight_through_a_10_nm_film_percent": 26, "absorption_of_a_small_sphere_in_water_um2_per_um3": {"400 to 700 nm": 28, "700 to 1350 nm": 6.8}, "mean_interband_ε2_from_800_to_2500_nm": 24}, "ground_state": {"method": "r²SCAN", "program": "dft", "energy_above_hull_meV_per_atom": 67, "magnetic_order": "none"}, "notes_on_the_results": {"notes": ["The mean ε₁ first rises through zero at 1.49 eV, but with an ε₂ of 18 that is too damped to count as a plasmon. The lowest zero that is sharp, or has little loss, is the plasmon at 11.37 eV.", "Up to 8 eV, the mean ε₂ of the transitions between bands has local peaks of 41 at 0.5 eV, 23 at 1.8 eV, 8.1 at 4.2 eV and 6.7 at 5.7 eV. It is already over 1 at 0.3 eV, the lowest energy that is looked at, so no onset is given. A clear window, in which it stays under 1 just above the plasmon, is looked for only where the plasmon lies under 5 eV.", "Between 0.5 and 5 eV, a small sphere of it in water absorbs with its most prominent peak at 3.08 eV, where its cross-section for each volume is 68 μm² per μm³ and ε is −2.6 + 4.6i. The sphere's plasmon needs ε₁ near −3.5 and a small ε₂."]}, "run_times": {"this_property": ["r²SCAN single point with independent-particle optics (4 atoms, 9×9×9 k-mesh, 73 bands, k·p interpolation between the k-points): 29 s on 4 vCPUs (Intel Xeon)."]}}